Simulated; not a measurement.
{"formula": "Ca2MgAu2Al3", "space_group": "Cm", "property": "Bader charges", "method": {"name": "r²SCAN, with Bader's analysis of the density", "program": "our DFT code", "known_error": "In our tests on over 100 crystals, our DFT code's and VASP's mean charges of an element differed by 0.01 e in the median, and by about 0.3 e at most, in perchlorates, where our DFT code's match a calculation with all the electrons."}, "notes": ["Sites are numbered by element in the order of the structure's list, and are given only where an element's atoms differ by 0.05 e or more.", "A Bader charge is not an oxidation state: in a salt it's usually smaller, and in an alloy it also counts how the atoms share the space.", "Our own script averages the atoms' charges, and gives any maximum of the density on a bond between two like atoms of a non-metal or metalloid to those atoms.", "Electrons between the atoms, as in an electride, count as an atom's unless the density has a maximum there.", "The values leave out spin–orbit coupling."], "values": {"mean_charges_e": {"Ca": 1.36, "Mg": 1.38, "Au": -3.12, "Al": 0.71}, "charges_of_unlike_sites_e": {"Au1": -3.17, "Au2": -3.07, "Al1": 0.81, "Al2": 0.91, "Al3": 0.41}, "mean_basin_volumes_Å3": {"Ca": 14.4, "Mg": 8.6, "Au": 38.6, "Al": 17.9}}, "structure": {"cell": {"a": 10.501, "b": 4.349, "c": 7.367, "beta": 90.88}, "sites": [["Ca", "2a", 0, 0, 0], ["Ca", "2a", 0.1313, 0, 0.5117], ["Mg", "2a", 0.4177, 0, 0.3132], ["Au", "2a", 0.2791, 0, 1], ["Au", "2a", 0.8457, 0, 0.5215], ["Al", "2a", 0.4154, 0, 0.7066], ["Al", "2a", 0.7099, 0, 0.8179], ["Al", "2a", 0.7196, 0, 0.2015]], "relaxed_in": "r²SCAN", "starting_structure": "a calculated one from the Open Quantum Materials Database"}, "ground_state": {"method": "r²SCAN", "program": "our DFT code", "energy_above_hull_meV_per_atom": 10, "magnetic_order": "none"}, "run_times": {"this_property": ["Our DFT code, r²SCAN single point with Bader charges (8 atoms, 540 k-points): 16 s on 16 vCPUs (AMD EPYC)."]}}